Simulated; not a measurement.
{"series": "XPS lines: the dangling bonds of one stack, in a stack of SiO₂ on 4H-SiC(11-20)", "what_changes": "its site. The atom with the hole differs too, as each member says", "about": "These values are gathered from the members' own records, and the series may have further members that aren't given here. A pair of members is compared in the methods that have both. The methods disagree on it if two put it in opposite orders, each by more than any stated margin, and it's otherwise too close to tell if one is within that margin. Signs are counted likewise. A percentage is null where the mean size is within the margin. Agreement between methods doesn't show that they're right.", "quantities": [{"quantity": "the change that the defect makes in an atom's C 1s binding energy, in eV, with the defect in charge −1", "methods_and_checks": ["XPS binding energies by ΔSCF in VASP 6.6.1, with plane waves to 420 eV and PAW potentials, in the screened hybrid HSE06, the meta-GGA r²SCAN and the GGA PBEsol, each self-consistent. A binding energy is the total energy with one core electron taken from one atom, less the ground state's, with the atoms held. The valence electrons relax about the hole. The hole is spherical and has no spin, and the other core electrons are frozen, so there are no multiplets, spin–orbit splittings, satellites or widths. The structures were relaxed beforehand in our DFT code's HSE06. The runs have the one k-point (¼, ¼, ¼). The electron leaves the cell, and the hole's periodic images are removed by this study's own solution of Komsa and Pasquarello's model, with the layers' calculated optical permittivities. That leaves a lone hole at its nearest interface, with the thick layer on each side going on for ever, and with any layer of under 8.5 Å between them as it is. No layer has free carriers. The defect has the lowest form that a search found near its site, from starts that were built by rule or proposed by learned potentials. It's named as it was built, and its bonds show what it became. Only a few of the added and near atoms have a hole. Most near ones were picked for a bond to an added atom or for the largest change of their potential in our DFT code, so they aren't typical. Each charge has the spin that a search for lower electronic states found in our DFT code, and keeps it with the hole. Of the charges that stayed at the defect, those given are up to three that HSE06 has lowest as the Fermi level crosses the gap of 4H-SiC, with the one at its top, and the neutral one of a bare O vacancy. None under −4 was tried, and those over +4 only for some impurities and added protons. The defect's own images are removed by that model too, with static permittivities, and its cell is lined up with the clean stack at the far atoms. Each binding energy is calculated as a difference from the same line in a gas, and put on an absolute scale by the measured C 1s at 290.91 eV in CH₄ (as given in Huang, J. Chem. Theory Comput., 20, 7990, 2024). A shift uses no measured value. The valence edge of 4H-SiC is its bulk's, at the layer's middle in the clean stack, in each functional's own bands, and a crystal's includes spin–orbit coupling. Its distance from this cell's last filled level is our DFT code's, with r²SCAN's for PBEsol. A measurement from the Fermi level is higher by that level's height over the edge. Against measurements, this study's HSE06 values (r²SCAN's at metals) were off on average by 0.32 eV (28.4%) in 55 shifts of atoms at interfaces or defects (with the right sign in 50 of the 51 of 0.3 eV or more), 0.33 eV (12.1%) in 16 shifts between layers (with the right sign in 16 of the 16 of 0.3 eV or more) and 0.42 eV (42% of a typical shift of 1 eV) in 38 lines counted from another element's or from a metal's Fermi level. Our marks are 25% with nine right signs in ten for each of the first two groups, and 0.5 eV for the third. By those, the first misses. Without GeO₂'s values, whose miss led us to change Ge's PAW file, the first group was 0.29 eV (26.6%) off, and the first misses. 49 more measured values have no calculated one. A measured peak's assignment to a bonding is itself often inferred, and some were measured on another shell, as Ga's and Ge's 3d. As a test of the frozen core, HSE06's shifts between gas molecules were set against all-electron ΔSCF in PySCF: C 1s was, on average over 6 shifts, 0.09 eV (2%) off, mostly too large. Each value is one atom's, in one small model, and atoms of one bonding differ by a few tenths of an eV in a glass. The core is frozen but for the hole."], "members": [{"member": "a dangling bond on C, backed by three Si (built at H163), 0.8 Å into the 4H-SiC from interface 2: C2, 0.0 Å from the defect's centre, with bonds to three Si", "HSE06": -2.37, "r²SCAN": -2.36, "PBEsol": -2.15}, {"member": "a dangling bond on Si, backed by three C (built at H162), 0.6 Å into the 4H-SiC from interface 1: C136, 1.9 Å from the defect's centre, with bonds to four Si", "HSE06": -1.03, "r²SCAN": -1.0, "PBEsol": -0.91}], "agreement": {"margin": 0.1, "all methods": {"on_each_member's_sign": {"agree": 2, "disagree": 0}, "on_each_pair's_order": {"agree": 1, "disagree": 0}}, "r²SCAN against HSE06": {"on_each_member's_sign": {"agree": 2, "disagree": 0}, "on_each_pair's_order": {"agree": 1, "disagree": 0}, "mean_difference": 0.02, "mean_absolute_difference_as_percent_of_the_mean_size": 1.2, "mean_absolute_difference_in_changes_between_members_as_percent_of_their_mean_size": 1.5}, "PBEsol against HSE06": {"on_each_member's_sign": {"agree": 2, "disagree": 0}, "on_each_pair's_order": {"agree": 1, "disagree": 0}, "mean_difference": 0.17, "mean_absolute_difference_as_percent_of_the_mean_size": 10.0, "mean_absolute_difference_in_changes_between_members_as_percent_of_their_mean_size": 7.5}}}, {"quantity": "the change that the defect makes in an atom's Si 2p binding energy, in eV, with the defect in charge −1", "methods_and_checks": ["XPS binding energies by ΔSCF in VASP 6.6.1, with plane waves to 420 eV and PAW potentials, in the screened hybrid HSE06, the meta-GGA r²SCAN and the GGA PBEsol, each self-consistent. A binding energy is the total energy with one core electron taken from one atom, less the ground state's, with the atoms held. The valence electrons relax about the hole. The hole is spherical and has no spin, and the other core electrons are frozen, so there are no multiplets, spin–orbit splittings, satellites or widths. The structures were relaxed beforehand in our DFT code's HSE06. The runs have the one k-point (¼, ¼, ¼). The electron leaves the cell, and the hole's periodic images are removed by this study's own solution of Komsa and Pasquarello's model, with the layers' calculated optical permittivities. That leaves a lone hole at its nearest interface, with the thick layer on each side going on for ever, and with any layer of under 8.5 Å between them as it is. No layer has free carriers. The defect has the lowest form that a search found near its site, from starts that were built by rule or proposed by learned potentials. It's named as it was built, and its bonds show what it became. Only a few of the added and near atoms have a hole. Most near ones were picked for a bond to an added atom or for the largest change of their potential in our DFT code, so they aren't typical. Each charge has the spin that a search for lower electronic states found in our DFT code, and keeps it with the hole. Of the charges that stayed at the defect, those given are up to three that HSE06 has lowest as the Fermi level crosses the gap of 4H-SiC, with the one at its top, and the neutral one of a bare O vacancy. None under −4 was tried, and those over +4 only for some impurities and added protons. The defect's own images are removed by that model too, with static permittivities, and its cell is lined up with the clean stack at the far atoms. Each binding energy is calculated as a difference from the same line in a gas, and put on an absolute scale by the measured Si 2p at 107.3 eV in SiH₄ (as given in Ozaki, arXiv:1607.05544, 2016). A shift uses no measured value. The valence edge of 4H-SiC is its bulk's, at the layer's middle in the clean stack, in each functional's own bands, and a crystal's includes spin–orbit coupling. Its distance from this cell's last filled level is our DFT code's, with r²SCAN's for PBEsol. A measurement from the Fermi level is higher by that level's height over the edge. Against measurements, this study's HSE06 values (r²SCAN's at metals) were off on average by 0.32 eV (28.4%) in 55 shifts of atoms at interfaces or defects (with the right sign in 50 of the 51 of 0.3 eV or more), 0.33 eV (12.1%) in 16 shifts between layers (with the right sign in 16 of the 16 of 0.3 eV or more) and 0.42 eV (42% of a typical shift of 1 eV) in 38 lines counted from another element's or from a metal's Fermi level. Our marks are 25% with nine right signs in ten for each of the first two groups, and 0.5 eV for the third. By those, the first misses. Without GeO₂'s values, whose miss led us to change Ge's PAW file, the first group was 0.29 eV (26.6%) off, and the first misses. 49 more measured values have no calculated one. A measured peak's assignment to a bonding is itself often inferred, and some were measured on another shell, as Ga's and Ge's 3d. Of the shifts in the first two groups, Si's 36 were 0.20 eV (10.8%) off. As a test of the frozen core, HSE06's shifts between gas molecules were set against all-electron ΔSCF in PySCF: Si 2p was, on average over 5 shifts, 0.26 eV (12%) too large. Each value is one atom's, in one small model, and atoms of one bonding differ by a few tenths of an eV in a glass. The core is frozen but for the hole."], "members": [{"member": "a dangling bond on C, backed by three Si (built at H163), 0.8 Å into the 4H-SiC from interface 2: Si1, 1.8 Å from the defect's centre, with bonds to three C and one O", "HSE06": -1.03, "r²SCAN": -1.02, "PBEsol": -0.94}, {"member": "a dangling bond on Si, backed by three C (built at H162), 0.6 Å into the 4H-SiC from interface 1: Si149, 0.0 Å from the defect's centre, with bonds to three C", "HSE06": -2.02, "r²SCAN": -2.04, "PBEsol": -1.76}], "agreement": {"margin": 0.1, "all methods": {"on_each_member's_sign": {"agree": 2, "disagree": 0}, "on_each_pair's_order": {"agree": 1, "disagree": 0}}, "r²SCAN against HSE06": {"on_each_member's_sign": {"agree": 2, "disagree": 0}, "on_each_pair's_order": {"agree": 1, "disagree": 0}, "mean_difference": -0.005, "mean_absolute_difference_as_percent_of_the_mean_size": 1.0, "mean_absolute_difference_in_changes_between_members_as_percent_of_their_mean_size": 3.0}, "PBEsol against HSE06": {"on_each_member's_sign": {"agree": 2, "disagree": 0}, "on_each_pair's_order": {"agree": 1, "disagree": 0}, "mean_difference": 0.175, "mean_absolute_difference_as_percent_of_the_mean_size": 11.5, "mean_absolute_difference_in_changes_between_members_as_percent_of_their_mean_size": 17.2}}}]}